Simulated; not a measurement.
{"formula": "V3O5", "space_group": "P-1", "property": "Bader charges", "method": {"name": "r²SCAN+U (U = 1 eV on V), with Bader's analysis of the density", "program": "our DFT code", "known_error": "In our tests on over 100 crystals, our DFT code's and VASP's mean charges of an element differed by 0.01 e in the median, and by about 0.3 e at most, in perchlorates, where our DFT code's match a calculation with all the electrons."}, "notes": ["Sites are numbered by element in the order of the structure's list, and are given only where an element's atoms differ by 0.05 e or more.", "A Bader charge is not an oxidation state: in a salt it's usually smaller, and in an alloy it also counts how the atoms share the space.", "Our own script averages the atoms' charges, and gives any maximum of the density on a bond between two like atoms of a non-metal or metalloid to those atoms.", "The remaining notes are on the crystal's structure and ground state.", "In our tests on oxides, the gap in r²SCAN with a U missed measured ones by 0.5 eV on average, and was about as often too wide as too narrow.", "r²SCAN+U can choose the wrong magnetic order, or give one to a crystal that really has none.", "With a U, an order of the d orbitals can distort a crystal far more than it really does."], "structure": {"cell": {"a": 5.085, "b": 5.62, "c": 6.948, "alpha": 108.93, "beta": 90.8, "gamma": 116.69}, "sites": [["V", "1a", 0, 0, 0], ["V", "1b", 0, 0, 0.5], ["V", "2i", 0.3617, 0.7329, 0.2758], ["V", "2i", 0.3722, 0.7381, 0.7768], ["O", "2i", 0.0502, 0.3956, 0.1647], ["O", "2i", 0.1926, 0.9921, 0.2485], ["O", "2i", 0.2673, 0.8333, 0.5515], ["O", "2i", 0.3471, 0.3728, 0.6613], ["O", "2i", 0.4167, 0.1531, 0.9389]], "relaxed_in": "r²SCAN+U (U = 1 eV on V)", "starting_structure": "a calculated one from the Materials Project"}, "values": {"mean_charges_e": {"V": 2.04, "O": -1.22}, "charges_of_unlike_sites_e": {"V1": 1.99, "V2": 1.98, "V3": 2.16, "V4": 1.97, "O1": -1.14, "O2": -1.27, "O3": -1.24, "O4": -1.21, "O5": -1.26}, "mean_basin_volumes_Å3": {"V": 7.7, "O": 11.9}}, "ground_state": {"method": "r²SCAN+U", "program": "our DFT code", "energy_above_hull_meV_per_atom": 0, "magnetic_order": "ferromagnetic"}, "notes_on_the_results": {"notes": ["The remaining notes are on the crystal's structure and ground state.", "The crystal's relaxation began in space group C2/c with 16 atoms in the primitive cell, and didn't keep that symmetry."]}, "run_times": {"this_property": ["Our DFT code, r²SCAN+U single point with Bader charges (32 atoms, 120 k-points, spin-polarised): 2.2 min on 16 vCPUs (AMD EPYC)."]}}